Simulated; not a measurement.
{"series": "P on Si in SiGe", "what_changes": "the dopant's concentration, and with it the shape of its ordered array", "about": "These values are gathered from the members' own records, and the series may have further members that aren't given here. A pair of members is compared in the methods that have both. The methods disagree on it if two put it in opposite orders, each by more than any stated margin, and it's otherwise too close to tell if one is within that margin. Signs are counted likewise. A percentage is null where the mean size is within the margin. Agreement between methods doesn't show that they're right.", "quantities": [{"quantity": "free electrons for each dopant, with holes negative", "methods_and_checks": ["Plane-wave PAW calculations in VASP 6.6.1 (our patched build) of ordered supercells with the undoped lattice, on r²SCAN's structures (with rVV10 in a layered host), with no spin–orbit coupling. Our own script unfolds their bands onto the host's."], "members": [{"member": "0.926% of the Si sites (2.2×10²⁰ cm⁻³)", "r²SCAN": 1.0, "TASK": 1.0, "LAK": 1.0}, {"member": "1.56% of the Si sites (3.7×10²⁰ cm⁻³)", "HSE06": 1.0, "r²SCAN": 1.0, "TASK": 1.0, "LAK": 1.0}, {"member": "3.12% of the Si sites (7.3×10²⁰ cm⁻³)", "HSE06": 1.0, "r²SCAN": 1.0, "TASK": 1.0, "LAK": 1.0}, {"member": "3.7% of the Si sites (8.7×10²⁰ cm⁻³)", "HSE06": 1.0, "r²SCAN": 1.0, "TASK": 1.0, "LAK": 1.0}, {"member": "6.25% of the Si sites (1.5×10²¹ cm⁻³)", "HSE06": 1.0, "r²SCAN": 1.0, "TASK": 1.0, "LAK": 1.0}], "agreement": {"margin": 0.15, "all methods": {"on_each_member's_sign": {"agree": 5, "disagree": 0}, "on_each_pair's_order": {"agree": 0, "disagree": 0, "too_close_to_tell": 10}}, "TASK against r²SCAN": {"on_each_member's_sign": {"agree": 5, "disagree": 0}, "on_each_pair's_order": {"agree": 0, "disagree": 0, "too_close_to_tell": 10}, "mean_difference": 0.0, "mean_absolute_difference_as_percent_of_the_mean_size": 0.0, "mean_absolute_difference_in_changes_between_members_as_percent_of_their_mean_size": null}, "LAK against r²SCAN": {"on_each_member's_sign": {"agree": 5, "disagree": 0}, "on_each_pair's_order": {"agree": 0, "disagree": 0, "too_close_to_tell": 10}, "mean_difference": 0.0, "mean_absolute_difference_as_percent_of_the_mean_size": 0.0, "mean_absolute_difference_in_changes_between_members_as_percent_of_their_mean_size": null}, "HSE06 against r²SCAN": {"on_each_member's_sign": {"agree": 4, "disagree": 0}, "on_each_pair's_order": {"agree": 0, "disagree": 0, "too_close_to_tell": 6}, "mean_difference": 0.0, "mean_absolute_difference_as_percent_of_the_mean_size": 0.0, "mean_absolute_difference_in_changes_between_members_as_percent_of_their_mean_size": null}}}, {"quantity": "the change in the gap between the host's band edges, at the undoped lattice, in eV", "methods_and_checks": ["Plane-wave PAW calculations in VASP 6.6.1 (our patched build) of ordered supercells with the undoped lattice, on r²SCAN's structures (with rVV10 in a layered host), with no spin–orbit coupling. Our own script unfolds their bands onto the host's. None of these functionals has the carriers' dynamical screening, which narrows a real doped crystal's gap, and only the hybrid has part of their exchange. The gap's narrowing by carriers missed our check: for Si in β-Ga₂O₃ and Zn in GaAs, HSE06 gave only about 12% of that inferred from measurements, and the meta-GGAs about 5%. For 11 isovalent dopants in tetrahedral hosts and In₂O₃, HSE06's change of gap, with the lattice free, always had the measured sign, and a median error of 0.02 eV, or 18% (15 to 34% in the meta-GGAs). It missed our check on the differences between one host's dopants. The array's shape matters. For 147 dopants in two shapes of cell, scaled to one concentration, r²SCAN's change of gap differed by a median of 0.012 eV (28% of it), and for one in ten by over 0.04 eV, or more than its own size. The edges are the host's own, at Γ and at 0.83 of the way from Γ to X, and each is the mean of any states that the dopant splits, at one k-point of the cell. Its own states, a split-off one or another valley may lie further into the gap."], "members": [{"member": "0.926% of the Si sites (2.2×10²⁰ cm⁻³)", "r²SCAN": -0.007, "TASK": -0.013, "LAK": -0.008}, {"member": "1.56% of the Si sites (3.7×10²⁰ cm⁻³)", "HSE06": -0.019, "r²SCAN": -0.012, "TASK": -0.022, "LAK": -0.014}, {"member": "3.12% of the Si sites (7.3×10²⁰ cm⁻³)", "HSE06": -0.014, "r²SCAN": -0.007, "TASK": -0.023, "LAK": -0.008}, {"member": "3.7% of the Si sites (8.7×10²⁰ cm⁻³)", "HSE06": -0.015, "r²SCAN": 0.003, "TASK": -0.01, "LAK": 0.003}, {"member": "6.25% of the Si sites (1.5×10²¹ cm⁻³)", "HSE06": -0.025, "r²SCAN": 0.006, "TASK": -0.018, "LAK": 0.007}], "agreement": {"margin": 0.01, "all methods": {"on_each_member's_sign": {"agree": 1, "disagree": 0, "too_close_to_tell": 4}, "on_each_pair's_order": {"agree": 0, "disagree": 1, "too_close_to_tell": 9}}, "TASK against r²SCAN": {"on_each_member's_sign": {"agree": 1, "disagree": 0, "too_close_to_tell": 4}, "on_each_pair's_order": {"agree": 1, "disagree": 0, "too_close_to_tell": 9}, "mean_difference": -0.0138, "mean_absolute_difference_as_percent_of_the_mean_size": null, "mean_absolute_difference_in_changes_between_members_as_percent_of_their_mean_size": null}, "LAK against r²SCAN": {"on_each_member's_sign": {"agree": 1, "disagree": 0, "too_close_to_tell": 4}, "on_each_pair's_order": {"agree": 4, "disagree": 0, "too_close_to_tell": 6}, "mean_difference": -0.0006, "mean_absolute_difference_as_percent_of_the_mean_size": null, "mean_absolute_difference_in_changes_between_members_as_percent_of_their_mean_size": null}, "HSE06 against r²SCAN": {"on_each_member's_sign": {"agree": 1, "disagree": 0, "too_close_to_tell": 3}, "on_each_pair's_order": {"agree": 0, "disagree": 1, "too_close_to_tell": 5}, "mean_difference": -0.0158, "mean_absolute_difference_as_percent_of_the_mean_size": null, "mean_absolute_difference_in_changes_between_members_as_percent_of_their_mean_size": 129.7}}}, {"quantity": "the change in the gap once the lattice is free, in eV", "methods_and_checks": ["Plane-wave PAW calculations in VASP 6.6.1 (our patched build) of ordered supercells with the undoped lattice, on r²SCAN's structures (with rVV10 in a layered host), with no spin–orbit coupling. Our own script unfolds their bands onto the host's. None of these functionals has the carriers' dynamical screening, which narrows a real doped crystal's gap, and only the hybrid has part of their exchange. The gap's narrowing by carriers missed our check: for Si in β-Ga₂O₃ and Zn in GaAs, HSE06 gave only about 12% of that inferred from measurements, and the meta-GGAs about 5%. For 11 isovalent dopants in tetrahedral hosts and In₂O₃, HSE06's change of gap, with the lattice free, always had the measured sign, and a median error of 0.02 eV, or 18% (15 to 34% in the meta-GGAs). It missed our check on the differences between one host's dopants. The array's shape matters. For 147 dopants in two shapes of cell, scaled to one concentration, r²SCAN's change of gap differed by a median of 0.012 eV (28% of it), and for one in ten by over 0.04 eV, or more than its own size. The edges are the host's own, at Γ and at 0.83 of the way from Γ to X, and each is the mean of any states that the dopant splits, at one k-point of the cell. Its own states, a split-off one or another valley may lie further into the gap. To that is added the undoped host's change of gap, in r²SCAN, under the strain that would free the doped cell."], "members": [{"member": "0.926% of the Si sites (2.2×10²⁰ cm⁻³)", "r²SCAN": -0.008, "TASK": -0.014, "LAK": -0.01}, {"member": "1.56% of the Si sites (3.7×10²⁰ cm⁻³)", "HSE06": -0.021, "r²SCAN": -0.014, "TASK": -0.024, "LAK": -0.015}, {"member": "3.12% of the Si sites (7.3×10²⁰ cm⁻³)", "HSE06": -0.017, "r²SCAN": -0.01, "TASK": -0.026, "LAK": -0.011}, {"member": "3.7% of the Si sites (8.7×10²⁰ cm⁻³)", "HSE06": -0.017, "r²SCAN": 0.001, "TASK": -0.012, "LAK": 0.0}, {"member": "6.25% of the Si sites (1.5×10²¹ cm⁻³)", "HSE06": -0.031, "r²SCAN": 0.001, "TASK": -0.023, "LAK": 0.002}], "agreement": {"margin": 0.01, "all methods": {"on_each_member's_sign": {"agree": 1, "disagree": 0, "too_close_to_tell": 4}, "on_each_pair's_order": {"agree": 0, "disagree": 1, "too_close_to_tell": 9}}, "TASK against r²SCAN": {"on_each_member's_sign": {"agree": 1, "disagree": 0, "too_close_to_tell": 4}, "on_each_pair's_order": {"agree": 2, "disagree": 0, "too_close_to_tell": 8}, "mean_difference": -0.0138, "mean_absolute_difference_as_percent_of_the_mean_size": null, "mean_absolute_difference_in_changes_between_members_as_percent_of_their_mean_size": null}, "LAK against r²SCAN": {"on_each_member's_sign": {"agree": 1, "disagree": 0, "too_close_to_tell": 4}, "on_each_pair's_order": {"agree": 4, "disagree": 0, "too_close_to_tell": 6}, "mean_difference": -0.0008, "mean_absolute_difference_as_percent_of_the_mean_size": null, "mean_absolute_difference_in_changes_between_members_as_percent_of_their_mean_size": null}, "HSE06 against r²SCAN": {"on_each_member's_sign": {"agree": 1, "disagree": 0, "too_close_to_tell": 3}, "on_each_pair's_order": {"agree": 0, "disagree": 1, "too_close_to_tell": 5}, "mean_difference": -0.016, "mean_absolute_difference_as_percent_of_the_mean_size": null, "mean_absolute_difference_in_changes_between_members_as_percent_of_their_mean_size": null}}}, {"quantity": "the Fermi level's depth into the conduction band, in eV", "methods_and_checks": ["Plane-wave PAW calculations in VASP 6.6.1 (our patched build) of ordered supercells with the undoped lattice, on r²SCAN's structures (with rVV10 in a layered host), with no spin–orbit coupling. Our own script unfolds their bands onto the host's. The rise of the absorption edge, or of the Fermi level over the valence edge, missed our check: for 10 donors in oxides and GaN, HSE06's was always above the measured one, by a median of 0.24 eV, or 82%, and the meta-GGAs' by 0.23 to 0.29 eV. It had the right order in 39 of the 41 pairs of one lab's samples that differ by over 0.05 eV. Between two shapes of cell, for 120 donors and acceptors in r²SCAN, the dopant's effect on the Fermi level differed by a median of 0.006 eV (2% of its depth), and for one in ten by over 0.04 eV (9%). Its effect on the mass differed by under 4% of the mass for nine in ten."], "members": [{"member": "0.926% of the Si sites (2.2×10²⁰ cm⁻³)", "r²SCAN": 0.101, "TASK": 0.097}, {"member": "1.56% of the Si sites (3.7×10²⁰ cm⁻³)", "HSE06": 0.143, "r²SCAN": 0.136, "TASK": 0.134, "LAK": 0.13}, {"member": "3.12% of the Si sites (7.3×10²⁰ cm⁻³)", "HSE06": 0.223, "r²SCAN": 0.213, "TASK": 0.216, "LAK": 0.203}, {"member": "6.25% of the Si sites (1.5×10²¹ cm⁻³)", "HSE06": 0.353, "r²SCAN": 0.336, "TASK": 0.344, "LAK": 0.323}], "agreement": {"margin": 0.03, "all methods": {"on_each_member's_sign": {"agree": 4, "disagree": 0}, "on_each_pair's_order": {"agree": 6, "disagree": 0}}, "TASK against r²SCAN": {"on_each_member's_sign": {"agree": 4, "disagree": 0}, "on_each_pair's_order": {"agree": 6, "disagree": 0}, "mean_difference": 0.00125, "mean_absolute_difference_as_percent_of_the_mean_size": 2.2, "mean_absolute_difference_in_changes_between_members_as_percent_of_their_mean_size": 5.2}, "HSE06 against r²SCAN": {"on_each_member's_sign": {"agree": 3, "disagree": 0}, "on_each_pair's_order": {"agree": 3, "disagree": 0}, "mean_difference": 0.0113, "mean_absolute_difference_as_percent_of_the_mean_size": 5.0, "mean_absolute_difference_in_changes_between_members_as_percent_of_their_mean_size": 5.0}, "LAK against r²SCAN": {"on_each_member's_sign": {"agree": 3, "disagree": 0}, "on_each_pair's_order": {"agree": 3, "disagree": 0}, "mean_difference": -0.00967, "mean_absolute_difference_as_percent_of_the_mean_size": 4.2, "mean_absolute_difference_in_changes_between_members_as_percent_of_their_mean_size": 3.5}}}, {"quantity": "the electrons' optical mass, in free electron masses", "methods_and_checks": ["Plane-wave PAW calculations in VASP 6.6.1 (our patched build) of ordered supercells with the undoped lattice, on r²SCAN's structures (with rVV10 in a layered host), with no spin–orbit coupling. Our own script unfolds their bands onto the host's. The masses missed our check against measured plasma energies: for 10 pairs of host and dopant, HSE06's median error was 32%, and the meta-GGAs' 19 to 34%. In HSE06, Mo in In₂O₃ got no mass, and counts as a miss. P in Ge was within 1%, Sn in In₂O₃ about 10% too light, C in GaAs 45% too heavy, and Nb in SrTiO₃ 65% too light. Two labs' masses for Al in ZnO themselves differ by a factor of 1.8. Between two shapes of cell, for 120 donors and acceptors in r²SCAN, the dopant's effect on the Fermi level differed by a median of 0.006 eV (2% of its depth), and for one in ten by over 0.04 eV (9%). Its effect on the mass differed by under 4% of the mass for nine in ten."], "members": [{"member": "0.926% of the Si sites (2.2×10²⁰ cm⁻³)", "r²SCAN": 0.32, "TASK": 0.321}, {"member": "1.56% of the Si sites (3.7×10²⁰ cm⁻³)", "HSE06": 0.332, "r²SCAN": 0.343, "TASK": 0.334, "LAK": 0.351}, {"member": "3.12% of the Si sites (7.3×10²⁰ cm⁻³)", "HSE06": 0.376, "r²SCAN": 0.392, "TASK": 0.377, "LAK": 0.403}, {"member": "3.7% of the Si sites (8.7×10²⁰ cm⁻³)", "HSE06": 0.375, "r²SCAN": 0.39, "TASK": 0.377, "LAK": 0.401}, {"member": "6.25% of the Si sites (1.5×10²¹ cm⁻³)", "HSE06": 0.385, "r²SCAN": 0.404, "TASK": 0.394, "LAK": 0.419}], "agreement": {"margin": 0.03, "all methods": {"on_each_member's_sign": {"agree": 5, "disagree": 0}, "on_each_pair's_order": {"agree": 6, "disagree": 0, "too_close_to_tell": 4}}, "TASK against r²SCAN": {"on_each_member's_sign": {"agree": 5, "disagree": 0}, "on_each_pair's_order": {"agree": 6, "disagree": 0, "too_close_to_tell": 4}, "mean_difference": -0.0092, "mean_absolute_difference_as_percent_of_the_mean_size": 2.6, "mean_absolute_difference_in_changes_between_members_as_percent_of_their_mean_size": 16.6}, "HSE06 against r²SCAN": {"on_each_member's_sign": {"agree": 4, "disagree": 0}, "on_each_pair's_order": {"agree": 3, "disagree": 0, "too_close_to_tell": 3}, "mean_difference": -0.0153, "mean_absolute_difference_as_percent_of_the_mean_size": 4.0, "mean_absolute_difference_in_changes_between_members_as_percent_of_their_mean_size": 13.5}, "LAK against r²SCAN": {"on_each_member's_sign": {"agree": 4, "disagree": 0}, "on_each_pair's_order": {"agree": 3, "disagree": 0, "too_close_to_tell": 3}, "mean_difference": 0.0112, "mean_absolute_difference_as_percent_of_the_mean_size": 2.9, "mean_absolute_difference_in_changes_between_members_as_percent_of_their_mean_size": 11.4}}}, {"quantity": "the electrons' optical mass over that of the undoped host's rigid bands with as many, less one, in %", "methods_and_checks": ["Plane-wave PAW calculations in VASP 6.6.1 (our patched build) of ordered supercells with the undoped lattice, on r²SCAN's structures (with rVV10 in a layered host), with no spin–orbit coupling. Our own script unfolds their bands onto the host's. Between two shapes of cell, for 120 donors and acceptors in r²SCAN, the dopant's effect on the Fermi level differed by a median of 0.006 eV (2% of its depth), and for one in ten by over 0.04 eV (9%). Its effect on the mass differed by under 4% of the mass for nine in ten."], "members": [{"member": "0.926% of the Si sites (2.2×10²⁰ cm⁻³)", "r²SCAN": 3.0, "TASK": 6.0}, {"member": "1.56% of the Si sites (3.7×10²⁰ cm⁻³)", "HSE06": 3.0, "r²SCAN": 4.0, "TASK": 4.0, "LAK": 5.0}, {"member": "3.12% of the Si sites (7.3×10²⁰ cm⁻³)", "HSE06": 5.0, "r²SCAN": 7.0, "TASK": 7.0, "LAK": 8.0}, {"member": "3.7% of the Si sites (8.7×10²⁰ cm⁻³)", "HSE06": 3.0, "r²SCAN": 4.0, "TASK": 5.0, "LAK": 5.0}, {"member": "6.25% of the Si sites (1.5×10²¹ cm⁻³)", "HSE06": 2.0, "r²SCAN": 3.0, "TASK": 3.0, "LAK": 4.0}], "agreement": {"margin": 8.0, "all methods": {"on_each_member's_sign": {"agree": 0, "disagree": 0, "too_close_to_tell": 5}, "on_each_pair's_order": {"agree": 0, "disagree": 0, "too_close_to_tell": 10}}, "TASK against r²SCAN": {"on_each_member's_sign": {"agree": 0, "disagree": 0, "too_close_to_tell": 5}, "on_each_pair's_order": {"agree": 0, "disagree": 0, "too_close_to_tell": 10}, "mean_difference": 0.8, "mean_absolute_difference_as_percent_of_the_mean_size": null, "mean_absolute_difference_in_changes_between_members_as_percent_of_their_mean_size": null}, "HSE06 against r²SCAN": {"on_each_member's_sign": {"agree": 0, "disagree": 0, "too_close_to_tell": 4}, "on_each_pair's_order": {"agree": 0, "disagree": 0, "too_close_to_tell": 6}, "mean_difference": -1.25, "mean_absolute_difference_as_percent_of_the_mean_size": null, "mean_absolute_difference_in_changes_between_members_as_percent_of_their_mean_size": null}, "LAK against r²SCAN": {"on_each_member's_sign": {"agree": 0, "disagree": 0, "too_close_to_tell": 4}, "on_each_pair's_order": {"agree": 0, "disagree": 0, "too_close_to_tell": 6}, "mean_difference": 1.0, "mean_absolute_difference_as_percent_of_the_mean_size": null, "mean_absolute_difference_in_changes_between_members_as_percent_of_their_mean_size": null}}}, {"quantity": "the lattice's mean linear strain over the dopants' density, in Å³", "methods_and_checks": [{"for": ["0.926% of the Si sites (2.2×10²⁰ cm⁻³)", "1.56% of the Si sites (3.7×10²⁰ cm⁻³)", "3.12% of the Si sites (7.3×10²⁰ cm⁻³)", "3.7% of the Si sites (8.7×10²⁰ cm⁻³)"], "about": "r²SCAN in VASP 6.6.1 (our patched build): the stress of an ordered supercell, relaxed at the undoped lattice, over the host's stiffness. Against measured lattices, for 17 dopants in Si, Ge, diamond, GaAs, GaSb and two oxides, the median error in the strain over the dopants' density was 0.25 Å³, or 9%, with every sign right, which passed our check. In those oxides, Nb's in SrTiO₃ was 1% too large, and Sn's in In₂O₃ 37% too small. It has no layered host."}, {"for": ["6.25% of the Si sites (1.5×10²¹ cm⁻³)"], "about": "r²SCAN in VASP 6.6.1 (our patched build): the stress of an ordered supercell, relaxed at the undoped lattice, over the host's stiffness. Against measured lattices, for 17 dopants in Si, Ge, diamond, GaAs, GaSb and two oxides, the median error in the strain over the dopants' density was 0.25 Å³, or 9%, with every sign right, which passed our check. In those oxides, Nb's in SrTiO₃ was 1% too large, and Sn's in In₂O₃ 37% too small. It has no layered host. "}], "members": [{"member": "0.926% of the Si sites (2.2×10²⁰ cm⁻³)", "r²SCAN": -1.15}, {"member": "1.56% of the Si sites (3.7×10²⁰ cm⁻³)", "r²SCAN": -0.94}, {"member": "3.12% of the Si sites (7.3×10²⁰ cm⁻³)", "r²SCAN": -0.92}, {"member": "3.7% of the Si sites (8.7×10²⁰ cm⁻³)", "r²SCAN": -0.65}, {"member": "6.25% of the Si sites (1.5×10²¹ cm⁻³)", "r²SCAN": -0.79}]}]}